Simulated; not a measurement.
{"material": "Cmcm V₂B₃(010) on P4/mmm BaNb₄O₆(001)", "family": "joints between two conductors", "design": {"substrate": "BaNb4O6", "film": "V2B3", "fit": 1}, "method": "One abrupt interface between two stoichiometric slabs in vacuum, at 0 K, with the film strained to the substrate. Indices are on the axes of each space group's standard setting. Each crystal was relaxed beforehand in r²SCAN+rVV10 in VASP. The learned potential PET-MAD ranked its faces and endings, and with D3 chose the arrangement, and but for magnetic metals and some other magnets set the film's thinning and inner displacements and each slab's far face, which DFT holds as they are. r²SCAN+rVV10 in our DFT code (PAW, 480 eV, dipole correction) relaxed up to 6 Å on each side of the interface, and the same atoms of each slab alone, for up to three pairs of endings. The values are those of the pair with the highest work of separation less the cost of its two cuts, which is the potential's less what the bare slabs gain in DFT.", "check_against_measurements": {"summary": "The works were compared with published values for 30 pairs. The 6 pairs of solid elements, whose values rest on estimated surface energies, were 0.27 J/m² off (root mean square), but the 24 of a metal on a carbide, nitride or boride, mostly measured as liquid drops and then raised by 28% (the median by which the solid metals' calculated surface energies exceed their liquids' measured surface tensions), were 1.3 J/m² too high on average, and their differences hardly beat predicting none (1.15 against 1.26 J/m²). The work functions of 41 faces, nearly all of elements, were 0.31 eV off, and 0.11 eV too low on average. Works between other compounds, and the distance, are unchecked. About a fifth of the library was added after this comparison: most of its magnets, ordered alloys and semimetals, every crystal of over 24 atoms, and those with Pr, Nd or a noble gas.", "properties": {"work of separation": {"bar": "missed, with an error in a change of 1.18 J/m², against a bar of 0.45 and 1.44 for predicting no change", "least_change_taken_as_resolved": "1.45 J/m²"}, "contact potential": {"bar": "missed, with an error in a change of 0.41 eV, against a bar of 0.30 and 0.82 for predicting no change", "least_change_taken_as_resolved": "0.45 eV"}}}, "warnings": ["Nothing tests how far the two crystals would react in time, or whether this interface could be grown. Other faces, endings or oxygen contents can give very different values."], "substrate": {"formula": "BaNb4O6", "space_group": "P4/mmm", "lattice_lengths_A": [4.181, 4.181, 8.195], "face": "(001)", "cells_in_the_ending": 1, "outer_planes_before_relaxing": "NbO₂, Nb₂O at 2.1 Å", "on_the_relaxed_bare_face": "each element's outermost atom lies at a depth of 0.0 Å for O, 0.1 Å for Nb and 6.2 Å for Ba", "bare_work_function_eV": 3.14}, "film": {"formula": "V2B3", "space_group": "Cmcm", "lattice_lengths_A": [3.02, 18.328, 2.968], "face": "(010)", "cells_in_the_ending": 1, "outer_planes_before_relaxing": "V, B at 0.7 Å, B at 1.6 Å, V at 2.5 Å", "on_the_relaxed_bare_face": "each element's outermost atom lies at a depth of 0.0 Å for V and 0.6 Å for B", "note": "The lattice lengths are the unstrained crystal's, and the bare levels the strained film's.", "bare_work_function_eV": 4.23}, "fit": "2 cells of V₂B₃(010) on 1 of BaNb₄O₆(001), with [10-1] along [100], in 17.5 Å² and 62 atoms; the film is strained by −0.4% and −2.1% in the plane and +0.6% along its normal", "values": {"work_of_separation_J_per_m2": 4.61, "shortest_distance_across_A": 1.99, "contact_potential_eV": 1.08}, "standard_errors": {}, "definitions": {"work_of_separation_J_per_m2": "The energy to part the interface into two relaxed slabs, with the film still strained.", "shortest_distance_across_A": "The shortest distance between an atom of the substrate and one of the film.", "contact_potential_eV": "The film's work function less the substrate's, on the bare faces that join."}, "search": ["the learned potential PET-MAD, with D3's dispersion, relaxed 32 placings of 2 pairs of endings, and has a work of separation of 4.72 J/m² for this one", "BaNb₄O₆ ends, before relaxing and in one cell of its face, in NbO₂, Nb₂O at 2.1 Å", "V₂B₃ ends, before relaxing and in one cell of its face, in V, B at 0.7 Å, B at 1.6 Å, V at 2.5 Å"], "other_endings": [], "bonding": "shortest distance across 1.99 Å (V–O, the film's atom first); contacts within 1.17 times their covalent radii and 0.7 Å of both atoms' shortest: V–O 11.4 per nm² at 1.99 Å, B–Nb 5.7 per nm² at 2.42 Å", "structure": {"cell_A": [[4.181, 0.0, 0.0], [0.0, 4.181, 0.0], [0.0, 0.0, 46.08]], "symbols": "Ba O O O Nb Nb Nb O Nb O O Ba O O O Nb Nb Nb O Nb O O V B B V B B V B B V V B B V B B V B B V V B B V B B V B B V V B B V B B V B B V", "substrate_atoms": 22, "positions_from_the_learned_potential_A": [[0.0, 0.0, 6.69], [2.09, 2.09, 6.58], [4.18, 2.09, 8.53], [2.09, 4.18, 8.53], [2.09, 2.09, 8.62], [4.18, 2.09, 10.66], [2.09, 0.0, 10.66], [4.18, 4.18, 10.63], [2.09, 2.09, 12.67], [0.0, 2.09, 12.77], [2.09, 0.0, 12.77], [0.0, 0.0, 14.75], [2.09, 2.09, 14.75], [0.0, 2.09, 16.74], [2.09, 0.0, 16.73], [2.09, 2.09, 16.85], [0.01, 2.09, 18.83], [2.09, 4.18, 18.83], [0.0, 0.0, 18.91], [2.1, 2.09, 21.14], [0.01, 2.09, 20.93], [2.09, 4.18, 20.93], [0.01, 0.0, 39.5], [2.1, 4.18, 38.97], [1.06, 3.14, 38.0], [3.15, 3.14, 37.09], [1.06, 3.14, 36.26], [2.1, 0.0, 35.4], [0.01, 0.0, 34.53], [0.01, 2.09, 33.67], [1.06, 3.14, 32.73], [3.15, 3.14, 32.05], [1.06, 3.14, 30.41], [3.15, 3.14, 29.73], [0.01, 0.0, 28.78], [0.01, 2.09, 27.92], [0.01, 0.0, 27.07], [3.15, 3.13, 26.21], [3.15, 1.05, 25.35], [3.15, 3.13, 24.48], [0.01, 0.0, 23.57], [2.1, 4.18, 22.89], [2.1, 2.09, 39.5], [0.01, 2.09, 38.97], [3.15, 1.05, 38.0], [1.06, 1.05, 37.09], [3.15, 1.05, 36.26], [0.01, 2.09, 35.4], [2.1, 2.09, 34.53], [2.1, 0.0, 33.67], [3.15, 1.05, 32.73], [1.06, 1.05, 32.05], [3.15, 1.05, 30.41], [1.06, 1.05, 29.73], [2.1, 2.09, 28.78], [2.1, 0.0, 27.92], [2.1, 2.09, 27.07], [1.06, 1.05, 26.21], [1.06, 3.13, 25.35], [1.06, 1.05, 24.48], [2.1, 2.09, 23.54], [0.01, 2.09, 22.89]], "relaxed_positions_A": [[0.0, 0.0, 6.69], [2.09, 2.09, 6.58], [4.18, 2.09, 8.53], [2.09, 4.18, 8.53], [2.09, 2.09, 8.62], [4.18, 2.09, 10.66], [2.09, 0.0, 10.66], [4.18, 4.18, 10.63], [2.09, 2.09, 12.67], [0.0, 2.09, 12.77], [2.09, 0.0, 12.77], [0.0, 0.0, 14.75], [2.09, 2.09, 14.75], [0.0, 2.09, 16.74], [2.09, 0.0, 16.74], [2.09, 2.09, 16.86], [0.0, 2.09, 18.83], [2.09, 4.18, 18.83], [0.0, -0.0, 18.91], [2.1, 2.09, 21.13], [0.01, 2.09, 20.94], [2.09, 4.18, 20.94], [0.01, 0.0, 39.56], [2.1, 4.18, 39.03], [1.05, 3.14, 38.06], [3.14, 3.14, 37.15], [1.05, 3.14, 36.32], [2.1, 0.0, 35.46], [0.01, -0.0, 34.6], [0.01, 2.09, 33.73], [1.05, 3.14, 32.79], [3.14, 3.14, 32.11], [1.05, 3.14, 30.47], [3.14, 3.14, 29.79], [0.01, 0.0, 28.85], [0.01, 2.09, 27.98], [0.01, -0.0, 27.11], [3.14, 3.13, 26.24], [3.14, 1.05, 25.37], [3.14, 3.14, 24.51], [0.01, -0.0, 23.57], [2.1, 4.18, 22.93], [2.1, 2.09, 39.56], [0.01, 2.09, 39.03], [3.14, 1.05, 38.06], [1.05, 1.05, 37.15], [3.14, 1.05, 36.32], [0.01, 2.09, 35.46], [2.1, 2.09, 34.6], [2.1, -0.0, 33.73], [3.14, 1.05, 32.79], [1.05, 1.05, 32.11], [3.14, 1.04, 30.47], [1.05, 1.05, 29.79], [2.1, 2.09, 28.85], [2.1, -0.0, 27.98], [2.1, 2.09, 27.12], [1.05, 1.05, 26.24], [1.05, 3.13, 25.37], [1.05, 1.04, 24.51], [2.1, 2.09, 23.55], [0.01, 2.09, 22.93]], "largest_force_eV_per_A": 0.036}, "run_times": ["structure search with the learned potential PET-MAD and D3 (62 atoms): 119 s on 16 vCPUs (AMD EPYC).", "r²SCAN+rVV10 relaxation of a slab in our DFT code, 3 runs (22 to 62 atoms): 55 to 108 s each on 16 vCPUs (Intel Xeon).", "r²SCAN+rVV10 single point of a slab in our DFT code, 3 runs (22 to 62 atoms): 22 to 123 s each on 16 vCPUs (Intel Xeon)."]}